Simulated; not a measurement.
{"step": "Mo(C6H6)(CO)3* + O* → Mo(CO)3* + cyclo[CH(O)CHCHCHCHCH]*", "abbreviations": {"C6H6": "benzene, C6H6"}, "face": "Mo(110)", "about": "Part of a network of reactions for the thermal atomic layer deposition of Mo on itself. The slab was cut from the crystal at rev-vdW-DF2's lattice (a = 3.149 Å), and is 6.7 Å thick, with its lowest 50% of atoms held. In rev-vdW-DF2's tests of this slab with Cl, CO and an adatom, a finer k-mesh than the energies' moved an energy of adsorption by up to 0.03 eV (1.5%), a wider cell (where the site was the same) by 0.02 eV (0.8%), and more held layers by 0.02 eV (0.9%), where the percentages are of those energies' mean size. ", "method": "Plane-wave PAW DFT in our DFT code. rev-vdW-DF2 made the structures and vibrations, from starts that learned potentials proposed, and r²SCAN+rVV10, optB88-vdW and RPBE are single points on those structures. optB88-vdW is close kin to rev-vdW-DF2, so their agreement shows little, and RPBE has no dispersion, so it binds large fragments too weakly. A star marks what is adsorbed. Each fragment is alone in its cell on a clean face, where a film that grows is crowded and rough. Energies are electronic, with no zero-point energy unless they say so. The slab is Mo100, with its lowest 50 atoms held, in a cell of 1.75 nm² by 25 Å, with a dipole correction. Its k-mesh is 2×2 shifted for structures and 3×3 for energies, which are extrapolated from a Gaussian smearing of 0.2 eV. Each energy had a search for lower electronic states. rev-vdW-DF2's also tested for a magnet, and the other methods have spin only where it found one. Wavenumbers are with the slab held still, so by the reduced mass the stretch of a bond to one of its atoms is too low, by up to about half where that atom is much the lighter. Reactants and products are each at their lowest found, and apart, from runs that aren't among those timed here. For a metal complex that any cycle doses, a whole silane, H2, O2, O3 and N2O, that is only among the forms in which it lands from the gas. Atoms count as bonded within 1.22 times the sum of their covalent radii plus 0.1 Å, and hollows of different stacking aren't told apart.", "search": "The learned potential PET-MAD began 64 scans, and refined the lowest. DFT tried 1 of the lowest paths, and a lower one may exist. Moves between sites and conformers are taken to be faster than the step. One calculator jumped between all these structures, which is the likely cause of any warning on its trajectory's energy.", "known_errors": ["Against 15 barriers of small molecules on Ru, Rh, Ir and NiAl, derived from measurements (three are those of functionals that match molecular beams, one of them RPBE), the mean absolute error was 0.41 eV (46% of the mean size) in rev-vdW-DF2, 0.50 (55%) in r²SCAN+rVV10, 0.35 (39%) in optB88-vdW and 0.16 (18%) in RPBE. On average rev-vdW-DF2 put the 7 from the gas 0.56 eV (77%) too low, the 5 splittings on the surface 0.29 eV (31%) too low and the 3 recombinations 0.28 eV (22%) too high. In rev-vdW-DF2, 29 differences between them of over 0.2 eV (0.87 on average) were 58% off, and 86% had the right sign. So rev-vdW-DF2 missed our pass mark (0.2 eV and 25%, with differences under 50% off and 85% right in sign). RPBE met it. Trends between faces are barely tested. No measured case had a halogen, a precursor or a large ligand, or was on Mo or a silicide.", "In all 26 whole reactions that were checked against tabulated enthalpies (of metal halides, carbonyls and RuO₄), all four methods put the way from the gaseous precursor to the film too far uphill, by a mean 1.6 to 1.9 eV a molecule (47% to 57% of the mean size). Their spread doesn't show this error, and how it's shared among the steps is unknown.", "A random 162 steps were searched again on PET-MAD alone, about three times as hard and from another seed. In rev-vdW-DF2 its top was over 0.1 eV lower (about 14% of a typical barrier) in 24, and that much higher in 11. Only 10 of the lower ones were converged saddles that lead to the products, and those were at most 0.5 eV lower.", "As a test of the program alone, VASP made r²SCAN+rVV10 single points on the same structures for 1099 steps of smaller fragments without spin. Its barriers differed from our DFT code's by a mean 0.004 eV (0.6% of their mean size), and by at most 0.03."], "outcome": "On the lowest proposed path DFT couldn't converge this step's saddle, so the barrier is only an estimate, which may be too high or too low. The top is no stationary point: DFT relaxed it with its reacting coordinates held where PET-MAD's path was highest, and with springs on any other bond within the adsorbate that was about to part. ", "reaction_energy_eV": {"rev-vdW-DF2": 1.15, "r²SCAN+rVV10": 1.06, "optB88-vdW": 1.3, "RPBE": 1.48, "range": "0.42 eV, 34% of their mean size (0.24 eV without RPBE)", "signs": "agree"}, "in_rev-vdW-DF2": {"apart": {"Mo(C6H6)(CO)3*": "Mo to 3 Mo; C to 3 Mo (×3); O to 2 Mo (×2); O to 1 Mo", "O*": "O to 3 Mo", "Mo(CO)3*": "Mo to 4 Mo; C to 3 Mo (×3); O to 1 Mo; O to 2 Mo", "cyclo[CH(O)CHCHCHCHCH]*": "O to 2 Mo; C to 2 Mo (×3); C to 1 Mo (×2)"}, "at_the_top": {"bonds_to_the_slab_Å": {"Mo1–Mo(s)": [2.53, 2.57, 2.79, 2.97], "C6–Mo(s)": [2.37, 2.45], "H7–Mo(s)": [2.11], "C14–Mo(s)": [2.16, 2.23, 2.25], "O15–Mo(s)": [2.12], "C16–Mo(s)": [2.24, 2.31, 2.35], "O17–Mo(s)": [2.11], "C18–Mo(s)": [2.16, 2.3, 2.43], "O19–Mo(s)": [2.14, 2.36], "O20–Mo(s)": [2.08, 2.21, 2.23]}, "own_bonds_Å": {"C2–C4": 1.49, "C4–C6": 1.54, "C6–C8": 1.47, "C8–C10": 1.36, "C2–C12": 1.35, "C10–C12": 1.44, "Mo1–C14": 2.11, "C14–O15": 1.3, "Mo1–C16": 2.14, "C16–O17": 1.29, "Mo1–C18": 2.13, "C18–O19": 1.36, "C4–O20": 1.49}, "bader_charge_e": -3.82, "bader_charges_e": {"Mo1": 0.82, "C2": -0.05, "C4": 0.38, "C6": -0.33, "C8": -0.07, "C10": 0.02, "C12": 0.01, "C14": -0.1, "O15": -1.06, "C16": -0.06, "O17": -1.08, "C18": -0.25, "O19": -1.07, "O20": -1.1}, "work_function_eV": {"clean": 4.84, "with_it": 4.5}, "d_band_centre_of_the_bonded_atoms_when_clean_eV": -0.2, "largest_move_of_a_slab_atom_Å": 0.21, "wavenumbers_cm-1": "71 80 94 122 131 144 148 174 203 206 213 238 245 260 284 293 318 334 347 379 390 392 396 423 443 459 481 497 506 570 617 687 745 763 831 909 927 947 952 971 1021 1051 1100 1127 1160 1199 1221 1224 1250 1282 1355 1404 1508 1609 2523 2856 2963 3065 3082 3107", "structure_Å": "Mo1 0.00 0.00 1.92; C2 3.82 -1.98 3.50; H3 3.05 -2.70 3.77; C4 4.92 -2.49 2.62; H5 5.45 -3.34 3.10; C6 5.87 -1.40 2.10; H7 6.94 -1.80 2.12; C8 5.83 -0.10 2.78; H9 6.66 0.60 2.59; C10 4.87 0.22 3.69; H11 4.85 1.21 4.15; C12 3.83 -0.73 4.01; H13 3.03 -0.42 4.68; C14 2.04 0.38 1.53; O15 2.92 1.12 2.14; C16 0.18 -2.12 1.70; O17 0.13 -3.30 2.22; C18 -0.70 1.98 1.57; O19 -1.23 3.21 1.79; O20 4.31 -3.10 1.40; Mo(s) -1.04 -1.34 -0.01; Mo(s) -1.95 1.18 0.01; Mo(s) 1.77 -1.29 0.19; Mo(s) 0.82 1.37 -0.04; Mo(s) 7.23 -1.43 0.06; Mo(s) 4.58 -1.31 0.12; Mo(s) 3.58 1.21 0.12; Mo(s) 0.04 -3.85 0.19; Mo(s) -0.06 3.80 0.09; Mo(s) -2.80 3.82 0.13; Mo(s) 2.71 -3.87 0.05; Mo(s) 5.50 -4.02 -0.03"}}, "notes": ["Whatever has over nine atoms other than H is in a wider cell than the rest. Each energy is taken against its own cell's clean slab."], "run_times": ["a search for a fragment's poses with the learned potential PET-MAD (119 atoms): 2,247 s on 16 vCPUs (AMD EPYC).", "a search for a step's saddles with the learned potential PET-MAD (120 atoms): 6,817 s on 16 vCPUs (AMD EPYC).", "rev-vdW-DF2 search for a saddle and its ends in our DFT code, with the learned potential PET-MAD choosing the steps (120 atoms): 2,333 s on 16 vCPUs (AMD EPYC).", "rev-vdW-DF2 relaxation of a slab in our DFT code (100 atoms): 112 s on 16 vCPUs (AMD EPYC).", "rev-vdW-DF2 single point on a slab in our DFT code, with a search for lower electronic states, 2 runs (100 atoms): 64 to 610 s each on 16 vCPUs (AMD EPYC).", "r²SCAN+rVV10 single point on a slab in our DFT code, with a search for lower electronic states, 2 runs (100 to 120 atoms): 253 to 570 s each on 16 vCPUs (AMD EPYC).", "optB88-vdW single point on a slab in our DFT code, with a search for lower electronic states, 2 runs (100 to 120 atoms): 78 to 204 s each on 16 vCPUs (AMD EPYC).", "RPBE single point on a slab in our DFT code, with a search for lower electronic states, 2 runs (100 to 120 atoms): 63 to 154 s each on 16 vCPUs (AMD EPYC).", "a run of our DFT code that needed more memory (120 atoms): 833 s on 16 vCPUs (AMD EPYC).", "rev-vdW-DF2 single point on a slab in our DFT code, with a search for lower electronic states (120 atoms): 322 s on 32 vCPUs (Intel Xeon).", "rev-vdW-DF2 force constants of an adsorbate by finite differences in our DFT code, 4 runs (120 atoms): 1,742 to 2,199 s each on 16 vCPUs (AMD EPYC)."]}